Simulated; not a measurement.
{"formula": "CuC4ONH7Cl", "space_group": "C2/m", "property": "phonon spectrum", "method": {"name": "harmonic phonons by finite displacements in r²SCAN+rVV10", "program": "The DFT code for the forces and phonopy 4.13 for the interpolation, with our own scripts for the force constants and sums", "known_error": "In our tests of r²SCAN on insulators without moments, the highest optical frequency at Γ, without any longitudinal shift, was typically 1.3% from the measured one (91 crystals) and the entropy at 298 K 1.2% (62), with nine in ten within about 6 and 4%, but one soft polar mode was 30% too low."}, "notes": ["The force constants are from frozen waves at 6 distinct wavevectors, on a superlattice that is at least 14 Å across.", "The LO–TO splitting is from Born charges and ε∞ found by perturbation theory with r²SCAN.", "The sums over the modes are given whether or not the crystal survives to each temperature, and leave out anharmonicity and thermal expansion.", "An instability between the calculated wavevectors could be missed, as could a weak one to a uniform strain.", "The Debye temperature is that of a Debye spectrum with the same mean frequency, and can lie far from the usual one, which rests on the sound waves.", "The dispersion's lines are in the reciprocal axes of the conventional cell, and run from Γ up to the wave that doubles the primitive cell. A point with * is interpolated, which is least sure for the lowest branches, and can make a real mode imaginary. At ζ = 0 the longitudinal modes have their shift for that direction.", "Wavevectors q are in the reciprocal axes of the conventional cell.", "The remaining notes are on the crystal's structure and ground state.", "r²SCAN binds monovalent Cu in halides too weakly against divalent Cu and the metal, by 0.3 to 0.5 eV for each Cu atom in our tests against measurement. So it makes the real CuCl, CuBr and CuI unstable, and halides with less Cu too stable.", "r²SCAN+rVV10 puts Cu's and Ag's filled d levels too high, so such a compound's gap is typically 0.6 to 1.1 eV too narrow, and can close."], "caution": "Some of these results are doubtful; see the notes after them.", "values": {"has_imaginary_modes": null, "highest_frequency_cm-1": 3145, "optical_frequencies_at_gamma_cm-1": [34, 56, 58, 85, 86, 87, 87, 104, 120, 131, 140, 142, 167, 199, 203, 206, 210, 224, 254, 255, 273, 305, 311, 335, 336, 349, 360, 361, 363, 403, 424, 455, 477, 481, 496, 526, 640, 792, 830, 838, 922, 1003, 1036, 1042, 1047, 1080, 1101, 1111, 1133, 1162, 1177, 1207, 1231, 1258, 1306, 1319, 1330, 1361, 1388, 1392, 1406, 1445, 1448, 1458, 1467, 1469, 1475, 1481, 1484, 1488, 1497, 2073, 2086, 2967, 2971, 2978, 2981, 3017, 3018, 3092, 3092, 3093, 3093, 3111, 3112, 3145, 3145], "frequencies_at_zone_boundary_cm-1": {"q = (1/2, 1/2, 0)": [16, 31, 44, 55, 58, 75, 76, 86, 88, 96, 103, 121, 130, 140, 144, 166, 200, 200, 211, 214, 223, 253, 254, 284, 297, 311, 334, 334, 349, 360, 361, 365, 401, 428, 458, 475, 482, 498, 526, 640, 787, 827, 836, 917, 1000, 1037, 1048, 1051, 1083, 1103, 1109, 1140, 1159, 1179, 1198, 1232, 1254, 1307, 1319, 1331, 1361, 1387, 1391, 1407, 1445, 1446, 1460, 1466, 1473, 1475, 1478, 1480, 1488, 1497, 2087, 2088, 2966, 2971, 2978, 2981, 3018, 3018, 3092, 3092, 3093, 3094, 3111, 3112, 3145, 3145], "q = (1, 0, 0)": [26, 45, 54, 57, 57, 75, 79, 86, 96, 97, 101, 123, 138, 138, 145, 163, 198, 199, 208, 219, 221, 253, 255, 290, 294, 312, 335, 335, 348, 360, 362, 363, 398, 431, 462, 477, 478, 497, 525, 640, 784, 824, 832, 912, 996, 1039, 1055, 1055, 1085, 1106, 1107, 1147, 1154, 1179, 1195, 1230, 1250, 1307, 1320, 1334, 1361, 1388, 1391, 1406, 1443, 1447, 1460, 1464, 1473, 1473, 1474, 1476, 1494, 1496, 2074, 2101, 2966, 2971, 2978, 2982, 3018, 3018, 3092, 3093, 3093, 3094, 3111, 3112, 3145, 3145], "q = (0, 0, 1/2)": [30, 40, 47, 48, 73, 74, 79, 85, 86, 89, 98, 118, 122, 137, 157, 166, 190, 209, 213, 217, 232, 240, 266, 291, 292, 313, 332, 338, 345, 360, 363, 364, 399, 430, 457, 475, 485, 496, 525, 641, 782, 825, 832, 911, 998, 1039, 1054, 1055, 1086, 1106, 1107, 1146, 1156, 1179, 1193, 1231, 1250, 1307, 1320, 1331, 1361, 1388, 1390, 1406, 1442, 1448, 1460, 1464, 1473, 1474, 1479, 1482, 1493, 1493, 2085, 2094, 2967, 2971, 2978, 2981, 3017, 3019, 3092, 3093, 3093, 3094, 3111, 3112, 3145, 3145], "q = (1/2, 1/2, 1/2)": [34, 43, 47, 57, 57, 75, 83, 86, 88, 96, 99, 109, 117, 140, 149, 166, 193, 202, 215, 223, 233, 239, 263, 282, 298, 312, 333, 337, 346, 358, 360, 366, 402, 427, 460, 476, 482, 496, 526, 641, 786, 829, 836, 917, 1001, 1037, 1049, 1052, 1083, 1103, 1109, 1140, 1158, 1179, 1200, 1231, 1255, 1308, 1319, 1330, 1361, 1388, 1392, 1406, 1445, 1447, 1459, 1466, 1474, 1476, 1477, 1480, 1489, 1494, 2074, 2090, 2966, 2971, 2978, 2982, 3018, 3018, 3092, 3093, 3093, 3093, 3112, 3112, 3145, 3145], "q = (1, 0, 1/2)": [44, 48, 48, 52, 65, 68, 76, 81, 91, 99, 106, 107, 107, 141, 142, 167, 195, 200, 215, 219, 236, 238, 259, 272, 305, 311, 334, 335, 346, 358, 362, 368, 405, 424, 460, 474, 480, 497, 527, 640, 792, 833, 838, 922, 1004, 1037, 1042, 1048, 1079, 1101, 1111, 1133, 1163, 1177, 1206, 1231, 1258, 1306, 1320, 1331, 1361, 1388, 1392, 1407, 1446, 1446, 1458, 1467, 1469, 1473, 1475, 1485, 1488, 1498, 2077, 2091, 2966, 2971, 2978, 2983, 3018, 3019, 3092, 3092, 3093, 3093, 3111, 3112, 3145, 3145]}, "dispersion_cm-1": {"(ζ, 0, 0)": {"ζ = 0": [0, 0, 0, 34, 56, 58, 85, 87, 87, 90, 104, 120, 131, 141, 142, 167, 201, 203, 206, 210, 225, 254, 255, 273, 305, 311, 335, 336, 349, 360, 361, 363, 403, 424, 457, 477, 481, 496, 526, 640, 792, 831, 838, 922, 1004, 1036, 1042, 1047, 1080, 1101, 1111, 1134, 1162, 1177, 1207, 1231, 1258, 1306, 1319, 1330, 1361, 1388, 1392, 1407, 1445, 1448, 1458, 1467, 1470, 1475, 1481, 1484, 1491, 1497, 2086, 2106, 2967, 2971, 2978, 2982, 3017, 3019, 3092, 3092, 3093, 3093, 3111, 3112, 3145, 3145], "ζ = 1/2*": [21, 36, 44, 49, 56, 68, 83, 85, 90, 94, 103, 121, 133, 142, 143, 165, 200, 201, 207, 214, 223, 251, 258, 279, 302, 311, 334, 334, 349, 360, 361, 365, 401, 428, 459, 474, 482, 498, 526, 640, 788, 828, 835, 917, 1000, 1038, 1046, 1053, 1083, 1103, 1109, 1140, 1160, 1178, 1200, 1231, 1254, 1307, 1320, 1332, 1361, 1388, 1391, 1407, 1444, 1447, 1458, 1466, 1471, 1473, 1479, 1481, 1492, 1498, 2082, 2102, 2966, 2971, 2978, 2982, 3017, 3019, 3092, 3093, 3093, 3093, 3111, 3112, 3145, 3145], "ζ = 1": [26, 45, 54, 57, 57, 75, 79, 86, 96, 97, 101, 123, 138, 138, 145, 163, 198, 199, 208, 219, 221, 253, 255, 290, 294, 312, 335, 335, 348, 360, 362, 363, 398, 431, 462, 477, 478, 497, 525, 640, 784, 824, 832, 912, 996, 1039, 1055, 1055, 1085, 1106, 1107, 1147, 1154, 1179, 1195, 1230, 1250, 1307, 1320, 1334, 1361, 1388, 1391, 1406, 1443, 1447, 1460, 1464, 1473, 1473, 1474, 1476, 1494, 1496, 2074, 2101, 2966, 2971, 2978, 2982, 3018, 3018, 3092, 3093, 3093, 3094, 3111, 3112, 3145, 3145]}, "(0, ζ, 0)": {"ζ = 0": [0, 0, 0, 34, 56, 58, 86, 86, 87, 87, 104, 120, 132, 140, 142, 167, 199, 203, 210, 219, 224, 254, 255, 273, 305, 311, 335, 336, 349, 360, 361, 363, 403, 424, 455, 477, 481, 496, 526, 640, 792, 830, 838, 923, 1003, 1036, 1042, 1048, 1080, 1101, 1111, 1133, 1162, 1177, 1207, 1231, 1258, 1308, 1319, 1330, 1361, 1388, 1393, 1407, 1445, 1448, 1458, 1467, 1469, 1475, 1484, 1485, 1488, 1497, 2073, 2086, 2967, 2971, 2978, 2981, 3017, 3018, 3092, 3092, 3093, 3093, 3111, 3112, 3145, 3145], "ζ = 1/2*": [21, 22, 46, 47, 55, 75, 79, 85, 87, 95, 102, 121, 132, 136, 147, 165, 198, 201, 209, 219, 224, 254, 254, 284, 297, 311, 334, 336, 348, 360, 362, 363, 400, 428, 458, 477, 481, 496, 525, 640, 788, 826, 836, 917, 999, 1038, 1049, 1051, 1083, 1102, 1110, 1139, 1158, 1178, 1201, 1231, 1254, 1308, 1319, 1331, 1361, 1387, 1392, 1406, 1445, 1446, 1460, 1466, 1473, 1476, 1478, 1479, 1489, 1496, 2073, 2093, 2967, 2971, 2978, 2981, 3018, 3018, 3092, 3093, 3093, 3094, 3112, 3112, 3145, 3145], "ζ = 1": [26, 45, 54, 57, 57, 75, 79, 86, 96, 97, 101, 123, 138, 138, 145, 163, 198, 199, 208, 219, 221, 253, 255, 290, 294, 312, 335, 335, 348, 360, 362, 363, 398, 431, 462, 477, 478, 497, 525, 640, 784, 824, 832, 912, 996, 1039, 1055, 1055, 1085, 1106, 1107, 1147, 1154, 1179, 1195, 1230, 1250, 1307, 1320, 1334, 1361, 1388, 1391, 1406, 1443, 1447, 1460, 1464, 1473, 1473, 1474, 1476, 1494, 1496, 2074, 2101, 2966, 2971, 2978, 2982, 3018, 3018, 3092, 3093, 3093, 3094, 3111, 3112, 3145, 3145]}, "(0, 0, ζ)": {"ζ = 0": [0, 0, 0, 34, 56, 59, 85, 87, 87, 88, 104, 120, 131, 141, 142, 167, 203, 206, 210, 211, 225, 255, 255, 273, 305, 311, 335, 336, 349, 360, 361, 363, 403, 424, 455, 477, 482, 496, 526, 640, 792, 831, 838, 922, 1005, 1036, 1042, 1047, 1080, 1101, 1111, 1134, 1162, 1177, 1207, 1231, 1258, 1306, 1319, 1330, 1361, 1388, 1392, 1407, 1445, 1448, 1458, 1467, 1471, 1475, 1481, 1484, 1488, 1497, 2086, 2092, 2967, 2971, 2978, 2981, 3017, 3019, 3093, 3093, 3093, 3093, 3111, 3112, 3145, 3145], "ζ = 1/4*": [16, 30, 43, 46, 59, 62, 77, 84, 89, 98, 107, 111, 124, 140, 151, 166, 195, 210, 212, 214, 229, 245, 263, 279, 301, 312, 333, 337, 347, 360, 362, 364, 401, 427, 456, 476, 484, 496, 525, 641, 787, 828, 835, 917, 1001, 1038, 1046, 1052, 1083, 1103, 1109, 1140, 1159, 1178, 1201, 1231, 1254, 1307, 1319, 1330, 1361, 1388, 1391, 1407, 1444, 1448, 1458, 1466, 1472, 1474, 1482, 1482, 1490, 1496, 2085, 2094, 2967, 2971, 2978, 2981, 3017, 3019, 3092, 3093, 3093, 3093, 3111, 3112, 3145, 3145], "ζ = 1/2": [30, 40, 47, 48, 73, 74, 79, 85, 86, 89, 98, 118, 122, 137, 157, 166, 190, 209, 213, 217, 232, 240, 266, 291, 292, 313, 332, 338, 345, 360, 363, 364, 399, 430, 457, 475, 485, 496, 525, 641, 782, 825, 832, 911, 998, 1039, 1054, 1055, 1086, 1106, 1107, 1146, 1156, 1179, 1193, 1231, 1250, 1307, 1320, 1331, 1361, 1388, 1390, 1406, 1442, 1448, 1460, 1464, 1473, 1474, 1479, 1482, 1493, 1493, 2085, 2094, 2967, 2971, 2978, 2981, 3017, 3019, 3092, 3093, 3093, 3094, 3111, 3112, 3145, 3145]}}, "density_of_states": {"bin_width_cm-1": 200, "percent_of_modes": [19, 17, 8, 2, 4, 11, 9, 12, 0, 0, 2, 0, 0, 0, 4, 11]}, "mean_frequency_cm-1": 1101, "mean_frequency_by_element_cm-1": {"N": 789, "H": 1690, "Cu": 156, "C": 788, "O": 427, "Cl": 158}, "debye_temperature_of_the_mean_frequency_K": 2111, "widest_gap_cm-1": 860, "branch_groups": [{"branches": 15, "range_cm-1": [0, 157], "kinetic_energy_percent": {"Cu": 26, "O": 25, "C": 22, "Cl": 19}}, {"branches": 1, "range_cm-1": [163, 167], "kinetic_energy_percent": {"Cl": 69, "Cu": 19}}, {"branches": 10, "range_cm-1": [190, 313], "kinetic_energy_percent": {"H": 33, "C": 28, "Cl": 22, "Cu": 13}}, {"branches": 2, "range_cm-1": [332, 338], "kinetic_energy_percent": {"C": 57, "H": 31}}, {"branches": 1, "range_cm-1": [345, 349], "kinetic_energy_percent": {"C": 79, "O": 11}}, {"branches": 3, "range_cm-1": [358, 368], "kinetic_energy_percent": {"C": 75}}, {"branches": 1, "range_cm-1": [398, 405], "kinetic_energy_percent": {"C": 45, "H": 32, "N": 22}}, {"branches": 1, "range_cm-1": [424, 431], "kinetic_energy_percent": {"C": 52, "N": 35, "H": 12}}, {"branches": 1, "range_cm-1": [455, 462], "kinetic_energy_percent": {"H": 42, "N": 26, "C": 20}}, {"branches": 2, "range_cm-1": [474, 485], "kinetic_energy_percent": {"O": 36, "C": 27, "Cu": 26}}, {"branches": 1, "range_cm-1": [495, 498], "kinetic_energy_percent": {"H": 33, "C": 29, "N": 28}}, {"branches": 1, "range_cm-1": [525, 527], "kinetic_energy_percent": {"C": 69, "H": 29}}, {"branches": 1, "range_cm-1": [640, 641], "kinetic_energy_percent": {"C": 56, "H": 37}}, {"branches": 1, "range_cm-1": [782, 792], "kinetic_energy_percent": {"C": 60, "H": 23, "N": 17}}, {"branches": 2, "range_cm-1": [824, 838], "kinetic_energy_percent": {"H": 48, "C": 34, "N": 19}}, {"branches": 1, "range_cm-1": [911, 923], "kinetic_energy_percent": {"H": 42, "C": 35, "N": 23}}, {"branches": 1, "range_cm-1": [996, 1006], "kinetic_energy_percent": {"C": 56, "H": 34, "N": 10}}, {"branches": 3, "range_cm-1": [1036, 1056], "kinetic_energy_percent": {"C": 45, "H": 44, "N": 11}}, {"branches": 1, "range_cm-1": [1079, 1086], "kinetic_energy_percent": {"H": 51, "C": 33, "N": 16}}, {"branches": 2, "range_cm-1": [1101, 1111], "kinetic_energy_percent": {"H": 44, "C": 41, "N": 16}}, {"branches": 1, "range_cm-1": [1133, 1147], "kinetic_energy_percent": {"N": 40, "H": 36, "C": 24}}, {"branches": 1, "range_cm-1": [1154, 1163], "kinetic_energy_percent": {"H": 54, "C": 28, "N": 18}}, {"branches": 1, "range_cm-1": [1177, 1179], "kinetic_energy_percent": {"H": 55, "C": 30, "N": 14}}, {"branches": 1, "range_cm-1": [1193, 1207], "kinetic_energy_percent": {"H": 53, "C": 31, "N": 16}}, {"branches": 1, "range_cm-1": [1230, 1232], "kinetic_energy_percent": {"H": 95}}, {"branches": 1, "range_cm-1": [1250, 1258], "kinetic_energy_percent": {"H": 35, "C": 33, "N": 32}}, {"branches": 1, "range_cm-1": [1306, 1308], "kinetic_energy_percent": {"H": 73, "N": 15, "C": 12}}, {"branches": 1, "range_cm-1": [1319, 1320], "kinetic_energy_percent": {"H": 75, "N": 17}}, {"branches": 1, "range_cm-1": [1330, 1334], "kinetic_energy_percent": {"H": 81, "N": 11}}, {"branches": 1, "range_cm-1": [1361, 1361], "kinetic_energy_percent": {"H": 78, "C": 19}}, {"branches": 2, "range_cm-1": [1387, 1393], "kinetic_energy_percent": {"H": 71, "C": 26}}, {"branches": 1, "range_cm-1": [1406, 1407], "kinetic_energy_percent": {"H": 67, "C": 30}}, {"branches": 2, "range_cm-1": [1442, 1449], "kinetic_energy_percent": {"H": 82, "C": 16}}, {"branches": 8, "range_cm-1": [1458, 1498], "kinetic_energy_percent": {"H": 94}}, {"branches": 2, "range_cm-1": [2073, 2106], "kinetic_energy_percent": {"C": 60, "O": 40}}, {"branches": 2, "range_cm-1": [2966, 2971], "kinetic_energy_percent": {"H": 94}}, {"branches": 2, "range_cm-1": [2978, 2983], "kinetic_energy_percent": {"H": 94}}, {"branches": 2, "range_cm-1": [3017, 3019], "kinetic_energy_percent": {"H": 97}}, {"branches": 4, "range_cm-1": [3092, 3094], "kinetic_energy_percent": {"H": 92}}, {"branches": 2, "range_cm-1": [3111, 3112], "kinetic_energy_percent": {"H": 91}}, {"branches": 2, "range_cm-1": [3145, 3145], "kinetic_energy_percent": {"H": 91}}], "zero_point_energy_meV_per_atom": 204.7, "vibrational_free_energy_meV_per_atom": {"50 K": 204, "100 K": 203, "200 K": 195, "298 K": 184, "600 K": 127, "1000 K": 15}, "vibrational_entropy_J_per_K_mol_atoms": {"50 K": 1.9, "100 K": 4.7, "200 K": 9.4, "298 K": 13.2, "600 K": 22.3, "1000 K": 31.3}, "isochoric_heat_capacity_J_per_K_mol_atoms": {"50 K": 2.8, "100 K": 5.3, "200 K": 8.5, "298 K": 10.6, "600 K": 15.7, "1000 K": 19.4}, "isochoric_specific_heat_at_298_K_J_per_g_K": 0.864, "mean_on_site_force_constant_N_per_m": {"N": 663, "H": 228, "Cu": 156, "C": 797, "O": 589, "Cl": 65}, "rms_displacement_along_one_axis_at_298_K_Å": null, "rms_displacement_along_one_axis_at_0_K_Å": null, "rms_displacement_by_axis_at_298_K_Å": null}, "structure": {"cell": {"a": 11.494, "b": 8.53, "c": 8.085, "beta": 130.55}, "sites": [["N", "4i", 0.0831, 0, 0.7338], ["H", "4i", 0.3261, 0, 0.9474], ["H", "8j", 0.0718, 0.2435, 0.6993], ["H", "8j", 0.1738, 0.1485, 0.6328], ["H", "8j", 0.2432, 0.104, 0.0403], ["Cu", "4i", 0.0883, 0, 0.2454], ["C", "4i", 0.2342, 0, 0.9545], ["C", "4i", 0.2898, 0, 0.4607], ["C", "8j", 0.0719, 0.1414, 0.6182], ["O", "4i", 0.4201, 0, 0.5943], ["Cl", "4g", 0, 0.2106, 0]], "relaxed_in": "r²SCAN+rVV10", "starting_structure": "a measured one from the Crystallography Open Database"}, "ground_state": {"method": "r²SCAN+rVV10", "program": "dft", "energy_above_hull_meV_per_atom": 221, "magnetic_order": "none"}, "notes_on_the_results": {"notes": ["The mode of 16 cm⁻¹ at q = (1/2, 1/2, 0) is within the calculation's noise of zero, and so might be imaginary.", "The optical frequencies at Γ are without the shift of the longitudinal modes, which takes none above the highest.", "The zone's boundary is listed only where a wave doubles the cell. The softest mode there has 40% of its kinetic energy on Cu, 25% on C and 21% on Cl.", "A mode at Γ or on the zone's boundary is too soft, beside the calculation's noise, to be sure of its frequency or that it's real, so the displacements are unsettled and may be far off, and the sums at 50 to 200 K are less sure than the rest.", "The remaining notes are on the crystal's structure and ground state.", "Its volume ends 5% smaller than in the measured structure from which it began. The calculation leaves out thermal and zero-point expansion."]}, "run_times": {"this_property": ["r²SCAN+rVV10 single point, 223 runs: from 8 s (30 atoms, 4×4×4 k-mesh) to 40 s (60 atoms, 32 k-points) on 16 vCPUs, summing to 70 min.", "r²SCAN DFPT permittivity and Born charges with their ground state (30 atoms, 60 k-points, further k-points of its own for the field's response): 17 s on 16 vCPUs (AMD EPYC).", "phonopy, phonon spectrum and thermal properties from given force constants (30 atoms): 11 s on 4 vCPUs (AMD EPYC).", "phonopy, phonon density of states from given force constants (30 atoms): 5 s on 4 vCPUs (AMD EPYC).", "phonopy, phonon dispersion from given force constants (30 atoms): 2 s on 4 vCPUs (AMD EPYC).", "Together these used 19 vCPU-hours."]}}